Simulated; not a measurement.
{"formula": "HfW3Fe8", "space_group": "P3m1", "property": "orbital make-up of the electronic states", "method": {"name": "r²SCAN, with Löwdin's projections of the states", "program": "our DFT code", "known_error": "In our tests on 61 crystals, our DFT code and VASP agreed within 0.05 eV on a centre and 1 point on a share nine times in ten, but another choice of orbitals often changes a share by 10 to 60% of itself, and typically moves a centre by 0.1 eV, or by 0.3 for an early metal's d and 0.7 for a metal's p."}, "notes": ["Our DFT code projects the states on free atoms' orbitals, made orthogonal by Löwdin's method, and our own script averages over energy, so counts and shares are approximate.", "A shell's centre is the mean energy of the middle 80% of its filled states, over all its element's atoms, and its marks are the means around their 10% and 90% points. Its count includes its share of the bonds, so a formally empty shell has one too.", "Energies are from the Fermi level, and states are counted down to −12 eV, or −17 for Hf 5d and W 5d. A shell may have gaps between its marks, so its centre is a mean and needn't be a level. Weight in a distant band can pull a mark far out, and the centre too.", "Densities of states are of both spins, and are converged to about 5%, except beside narrow peaks and in dips. Those at the Fermi level are averaged over about 0.1 eV, so beside a steep edge they take in its tail.", "The rest of the states lies in shells that aren't named, such as most elements' outer s, or in no orbital, as between the atoms. Most metals' empty p shells aren't projected on, so their neighbours' counts and shares take in part of that weight.", "These states are calculated without spin–orbit coupling, which would split Hf 5d and W 5d.", "The remaining notes are on the crystal's structure and ground state.", "r²SCAN puts the magnetic metals Cr, Fe and Co too low in energy beside many of their compounds, so one that has been made can seem unstable, most of all where that element is among its competing phases.", "r²SCAN can give a metal moments that are too large, or that the real one lacks, and can choose the wrong order."], "structure": {"cell": {"a": 4.833, "c": 7.883}, "sites": [["Hf", "1a", 0, 0, 0], ["W", "1a", 0, 0, 0.3889], ["W", "1b", "1/3", "2/3", 0.4969], ["W", "1b", "1/3", "2/3", 0.8646], ["Fe", "1c", "2/3", "1/3", 0.4366], ["Fe", "1c", "2/3", "1/3", 0.9352], ["Fe", "3d", 0.4972, 0.5028, 0.1897], ["Fe", "3d", 0.8356, 0.1644, 0.6851]], "relaxed_in": "r²SCAN", "starting_structure": "a calculated one from the Alexandria database"}, "values": {"filled_shells": {"Hf 5d": {"electrons_per_atom": 3.2, "centre_eV": -2.56, "lower_mark_eV": -5.1, "upper_mark_eV": -0.6}, "W 5d": {"electrons_per_atom": 5.1, "centre_eV": -2.47, "lower_mark_eV": -4.9, "upper_mark_eV": -0.5}, "Fe 3d": {"electrons_per_atom": 6.7, "centre_eV": -2.72, "lower_mark_eV": -4.7, "upper_mark_eV": -1.0}}, "states_at_the_fermi_level_per_eV_per_atom": 0.85, "mean_states_per_eV_per_atom_in_ranges_from_the_fermi_level": {"−1.5 to 0 eV": 1.12, "−0.3 to 0 eV": 0.75, "0 to 0.3 eV": 0.73, "0 to 1.5 eV": 0.81}, "shares_at_the_fermi_level_percent": {"Fe 3d": 45, "W 5d": 38, "Hf 5d": 8, "the rest": 9}, "states_at_the_fermi_level_per_eV_per_atom_of_its_element": {"Hf 5d": 0.86, "W 5d": 1.28, "Fe 3d": 0.57}}, "ground_state": {"method": "r²SCAN", "program": "our DFT code", "energy_above_hull_meV_per_atom": 136, "magnetic_order": "ferromagnetic"}, "notes_on_the_results": {"notes": ["Within 1.5 eV of the Fermi level the density of states, per eV and atom and averaged over about 0.1 eV, is highest (1.93) at −1.45 eV. Within 1.5 eV of the Fermi level it is lowest (0.43) at +1.35 eV."]}, "run_times": {"this_property": ["Our DFT code, r²SCAN single point with density of states (12 atoms, 405 k-points, 2,304-point k-mesh for the density of states, spin-polarised): 2.1 min on 16 vCPUs (AMD EPYC)."]}}